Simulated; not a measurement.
{"series": "A molecule breaks one of a surface atom's bonds (the etchant: ClF₃; the proton's relay: none; the atom's end groups: F₃; the atom's bonds to the solid: 1; the earlier steps: 1 × HF; the kind of bond: one to the solid)", "what_changes": "the surface and its site", "about": "These values are gathered from the members' own records, and the series may have further members that aren't given here. A pair of members is compared in the methods that have both. The methods disagree on it if two put it in opposite orders, each by more than any stated margin, and it's otherwise too close to tell if one is within that margin. Signs are counted likewise. A percentage is null where the mean size is within the margin. Agreement between methods doesn't show that they're right.", "quantities": [{"quantity": "the barrier from the lowest earlier minimum on the surface to the saddle, in eV", "methods_and_checks": ["Plane-wave PAW DFT on slabs in VASP 6.6.1, with no zero-point terms. A learned potential proposed the structures, r²SCAN+rVV10 converged them, and any other method is a single point on those. Where 17 saddles from the same search were set against experiments, mostly for small molecules on silicon and metals, r²SCAN+rVV10's energy from the gas was off by 0.38 eV on average (70% of their mean size), and too low in 16. Against seven measured activation energies of eliminations from silanes, halodisilanes and germanes in the gas, r²SCAN+rVV10 with zero-point terms was off by 0.18 eV on average (8%), and missed our mark on the changes between like reactions (0.28 eV off, or about 100% of their mean size). On those molecules ωB97M-V (7%) and CCSD(T) (5%) met our marks. The highest step of one atom's removal didn't predict the measured activation energies of eight whole etches of Si and SiO₂, and missed our mark. Three of those, all by halogens or their atoms, had a stage for which no path to a stable product was found, and the other five were off by 0.8 eV on average (about 80%). These checks, and any counts of repeated searches, are from calculations in our DFT code, another code. The quickest 26 of 28 steps that were searched afresh in both codes had the same sort of outcome, though in one a search found only a part of the path. Their r²SCAN+rVV10 barriers and other energies differed by a mean 0.018 eV (under 2%), and by at most 0.05 eV but for two reaction energies (0.13 and 0.28 eV), whose searches probably found different products. The other 2 weren't compared. RPBE has no dispersion term, so can put a state that dispersion binds, as it does a large adsorbed molecule, far too high. The methods' agreement is therefore also counted without it. A value “on a cluster” is a hybrid's on the slab, corrected to the named method on a cluster that is cut from it, and so isn't independent of that hybrid's."], "members": [{"member": "amorphous SiO₂ with 4.1 F per nm²; site 2; (*O)SiF₃; bond to *O (a back bond)", "note": "Its own record lists a doubt.", "r²SCAN+rVV10": 0.43, "CCSD(T) on a cluster": 0.63, "HSE06-D3(BJ)": 0.61, "rev-vdW-DF2": 0.4, "RPBE": 0.73, "ωB97M-V on a cluster": 0.62}, {"member": "α-quartz SiO₂(0001) with 9.7 F per nm²; site 1; (*O)SiF₃; bond to *O (a back bond)", "note": "Its own record lists a doubt. Its path starts after some of the surface's atoms have changed their bonds, whose barrier wasn't calculated.", "r²SCAN+rVV10": 1.59, "HSE06-D3(BJ)": 1.92, "rev-vdW-DF2": 1.65, "RPBE": 2.54, "ωB97M-V on a cluster": 1.85}, {"member": "α-quartz SiO₂(0001) with 9.7 geminal silanols per nm²; site 1; (*O)SiF₃; bond to *O (a back bond)", "note": "Its own record lists a doubt.", "r²SCAN+rVV10": 1.14, "HSE06-D3(BJ)": 1.44, "rev-vdW-DF2": 1.24, "RPBE": 2.13, "ωB97M-V on a cluster": 1.41}], "agreement": {"margin": 0.03, "all methods but CCSD(T) on a cluster and RPBE and ωB97M-V on a cluster": {"on_each_member's_sign": {"agree": 3, "disagree": 0}, "on_each_pair's_order": {"agree": 3, "disagree": 0}}, "all methods": {"on_each_member's_sign": {"agree": 3, "disagree": 0}, "on_each_pair's_order": {"agree": 3, "disagree": 0}}, "HSE06-D3(BJ) against r²SCAN+rVV10": {"on_each_member's_sign": {"agree": 3, "disagree": 0}, "on_each_pair's_order": {"agree": 3, "disagree": 0}, "mean_difference": 0.27, "mean_absolute_difference_as_percent_of_the_mean_size": 25.6, "mean_absolute_difference_in_changes_between_members_as_percent_of_their_mean_size": 12.9}, "rev-vdW-DF2 against r²SCAN+rVV10": {"on_each_member's_sign": {"agree": 3, "disagree": 0}, "on_each_pair's_order": {"agree": 3, "disagree": 0}, "mean_difference": 0.0433, "mean_absolute_difference_as_percent_of_the_mean_size": 6.0, "mean_absolute_difference_in_changes_between_members_as_percent_of_their_mean_size": 11.2}, "RPBE against r²SCAN+rVV10": {"on_each_member's_sign": {"agree": 3, "disagree": 0}, "on_each_pair's_order": {"agree": 3, "disagree": 0}, "mean_difference": 0.747, "mean_absolute_difference_as_percent_of_the_mean_size": 70.9, "mean_absolute_difference_in_changes_between_members_as_percent_of_their_mean_size": 59.5}, "ωB97M-V on a cluster against r²SCAN+rVV10": {"on_each_member's_sign": {"agree": 3, "disagree": 0}, "on_each_pair's_order": {"agree": 3, "disagree": 0}, "mean_difference": 0.24, "mean_absolute_difference_as_percent_of_the_mean_size": 22.8, "mean_absolute_difference_in_changes_between_members_as_percent_of_their_mean_size": 6.9}}}, {"quantity": "the largest rise on the whole way from the reactants to the products, any desorption included, in eV", "methods_and_checks": ["Plane-wave PAW DFT on slabs in VASP 6.6.1, with no zero-point terms. A learned potential proposed the structures, r²SCAN+rVV10 converged them, and any other method is a single point on those. Where 17 saddles from the same search were set against experiments, mostly for small molecules on silicon and metals, r²SCAN+rVV10's energy from the gas was off by 0.38 eV on average (70% of their mean size), and too low in 16. Against seven measured activation energies of eliminations from silanes, halodisilanes and germanes in the gas, r²SCAN+rVV10 with zero-point terms was off by 0.18 eV on average (8%), and missed our mark on the changes between like reactions (0.28 eV off, or about 100% of their mean size). On those molecules ωB97M-V (7%) and CCSD(T) (5%) met our marks. The highest step of one atom's removal didn't predict the measured activation energies of eight whole etches of Si and SiO₂, and missed our mark. Three of those, all by halogens or their atoms, had a stage for which no path to a stable product was found, and the other five were off by 0.8 eV on average (about 80%). These checks, and any counts of repeated searches, are from calculations in our DFT code, another code. The quickest 26 of 28 steps that were searched afresh in both codes had the same sort of outcome, though in one a search found only a part of the path. Their r²SCAN+rVV10 barriers and other energies differed by a mean 0.018 eV (under 2%), and by at most 0.05 eV but for two reaction energies (0.13 and 0.28 eV), whose searches probably found different products. The other 2 weren't compared. RPBE has no dispersion term, so can put a state that dispersion binds, as it does a large adsorbed molecule, far too high. The methods' agreement is therefore also counted without it. A value “on a cluster” is a hybrid's on the slab, corrected to the named method on a cluster that is cut from it, and so isn't independent of that hybrid's."], "members": [{"member": "amorphous SiO₂ with 4.1 F per nm²; site 2; (*O)SiF₃; bond to *O (a back bond)", "note": "Its own record lists a doubt.", "r²SCAN+rVV10": 0.43, "CCSD(T) on a cluster": 0.63, "HSE06-D3(BJ)": 0.61, "rev-vdW-DF2": 0.4, "RPBE": 0.99, "ωB97M-V on a cluster": 0.62}, {"member": "α-quartz SiO₂(0001) with 9.7 F per nm²; site 1; (*O)SiF₃; bond to *O (a back bond)", "note": "Its own record lists a doubt. Its path starts after some of the surface's atoms have changed their bonds, whose barrier wasn't calculated.", "r²SCAN+rVV10": 1.59, "HSE06-D3(BJ)": 1.92, "rev-vdW-DF2": 1.65, "RPBE": 2.74, "ωB97M-V on a cluster": 1.85}, {"member": "α-quartz SiO₂(0001) with 9.7 geminal silanols per nm²; site 1; (*O)SiF₃; bond to *O (a back bond)", "note": "Its own record lists a doubt.", "r²SCAN+rVV10": 1.14, "HSE06-D3(BJ)": 1.44, "rev-vdW-DF2": 1.24, "RPBE": 2.13, "ωB97M-V on a cluster": 1.41}], "agreement": {"margin": 0.03, "all methods but CCSD(T) on a cluster and RPBE and ωB97M-V on a cluster": {"on_each_member's_sign": {"agree": 3, "disagree": 0}, "on_each_pair's_order": {"agree": 3, "disagree": 0}}, "all methods": {"on_each_member's_sign": {"agree": 3, "disagree": 0}, "on_each_pair's_order": {"agree": 3, "disagree": 0}}, "HSE06-D3(BJ) against r²SCAN+rVV10": {"on_each_member's_sign": {"agree": 3, "disagree": 0}, "on_each_pair's_order": {"agree": 3, "disagree": 0}, "mean_difference": 0.27, "mean_absolute_difference_as_percent_of_the_mean_size": 25.6, "mean_absolute_difference_in_changes_between_members_as_percent_of_their_mean_size": 12.9}, "rev-vdW-DF2 against r²SCAN+rVV10": {"on_each_member's_sign": {"agree": 3, "disagree": 0}, "on_each_pair's_order": {"agree": 3, "disagree": 0}, "mean_difference": 0.0433, "mean_absolute_difference_as_percent_of_the_mean_size": 6.0, "mean_absolute_difference_in_changes_between_members_as_percent_of_their_mean_size": 11.2}, "RPBE against r²SCAN+rVV10": {"on_each_member's_sign": {"agree": 3, "disagree": 0}, "on_each_pair's_order": {"agree": 3, "disagree": 0}, "mean_difference": 0.9, "mean_absolute_difference_as_percent_of_the_mean_size": 85.4, "mean_absolute_difference_in_changes_between_members_as_percent_of_their_mean_size": 50.9}, "ωB97M-V on a cluster against r²SCAN+rVV10": {"on_each_member's_sign": {"agree": 3, "disagree": 0}, "on_each_pair's_order": {"agree": 3, "disagree": 0}, "mean_difference": 0.24, "mean_absolute_difference_as_percent_of_the_mean_size": 22.8, "mean_absolute_difference_in_changes_between_members_as_percent_of_their_mean_size": 6.9}}}, {"quantity": "the saddle's energy from the gas, in eV", "methods_and_checks": ["Plane-wave PAW DFT on slabs in VASP 6.6.1, with no zero-point terms. A learned potential proposed the structures, r²SCAN+rVV10 converged them, and any other method is a single point on those. Where 17 saddles from the same search were set against experiments, mostly for small molecules on silicon and metals, r²SCAN+rVV10's energy from the gas was off by 0.38 eV on average (70% of their mean size), and too low in 16. Against seven measured activation energies of eliminations from silanes, halodisilanes and germanes in the gas, r²SCAN+rVV10 with zero-point terms was off by 0.18 eV on average (8%), and missed our mark on the changes between like reactions (0.28 eV off, or about 100% of their mean size). On those molecules ωB97M-V (7%) and CCSD(T) (5%) met our marks. The highest step of one atom's removal didn't predict the measured activation energies of eight whole etches of Si and SiO₂, and missed our mark. Three of those, all by halogens or their atoms, had a stage for which no path to a stable product was found, and the other five were off by 0.8 eV on average (about 80%). These checks, and any counts of repeated searches, are from calculations in our DFT code, another code. The quickest 26 of 28 steps that were searched afresh in both codes had the same sort of outcome, though in one a search found only a part of the path. Their r²SCAN+rVV10 barriers and other energies differed by a mean 0.018 eV (under 2%), and by at most 0.05 eV but for two reaction energies (0.13 and 0.28 eV), whose searches probably found different products. The other 2 weren't compared. RPBE has no dispersion term, so can put a state that dispersion binds, as it does a large adsorbed molecule, far too high. The methods' agreement is therefore also counted without it. A value “on a cluster” is a hybrid's on the slab, corrected to the named method on a cluster that is cut from it, and so isn't independent of that hybrid's."], "members": [{"member": "amorphous SiO₂ with 4.1 F per nm²; site 2; (*O)SiF₃; bond to *O (a back bond)", "note": "Its own record lists a doubt.", "r²SCAN+rVV10": 0.13, "CCSD(T) on a cluster": 0.45, "HSE06-D3(BJ)": 0.45, "rev-vdW-DF2": 0.22, "RPBE": 0.99, "ωB97M-V on a cluster": 0.43}, {"member": "α-quartz SiO₂(0001) with 9.7 F per nm²; site 1; (*O)SiF₃; bond to *O (a back bond)", "note": "Its own record lists a doubt. Its path starts after some of the surface's atoms have changed their bonds, whose barrier wasn't calculated.", "r²SCAN+rVV10": 1.29, "HSE06-D3(BJ)": 1.74, "rev-vdW-DF2": 1.44, "RPBE": 2.74, "ωB97M-V on a cluster": 1.67}, {"member": "α-quartz SiO₂(0001) with 9.7 geminal silanols per nm²; site 1; (*O)SiF₃; bond to *O (a back bond)", "note": "Its own record lists a doubt.", "r²SCAN+rVV10": 0.63, "HSE06-D3(BJ)": 1.12, "rev-vdW-DF2": 0.76, "RPBE": 2.04, "ωB97M-V on a cluster": 1.1}], "agreement": {"margin": 0.03, "all methods but CCSD(T) on a cluster and RPBE and ωB97M-V on a cluster": {"on_each_member's_sign": {"agree": 3, "disagree": 0}, "on_each_pair's_order": {"agree": 3, "disagree": 0}}, "all methods": {"on_each_member's_sign": {"agree": 3, "disagree": 0}, "on_each_pair's_order": {"agree": 3, "disagree": 0}}, "HSE06-D3(BJ) against r²SCAN+rVV10": {"on_each_member's_sign": {"agree": 3, "disagree": 0}, "on_each_pair's_order": {"agree": 3, "disagree": 0}, "mean_difference": 0.42, "mean_absolute_difference_as_percent_of_the_mean_size": 61.5, "mean_absolute_difference_in_changes_between_members_as_percent_of_their_mean_size": 14.7}, "rev-vdW-DF2 against r²SCAN+rVV10": {"on_each_member's_sign": {"agree": 3, "disagree": 0}, "on_each_pair's_order": {"agree": 3, "disagree": 0}, "mean_difference": 0.123, "mean_absolute_difference_as_percent_of_the_mean_size": 18.0, "mean_absolute_difference_in_changes_between_members_as_percent_of_their_mean_size": 5.2}, "RPBE against r²SCAN+rVV10": {"on_each_member's_sign": {"agree": 3, "disagree": 0}, "on_each_pair's_order": {"agree": 3, "disagree": 0}, "mean_difference": 1.24, "mean_absolute_difference_as_percent_of_the_mean_size": 181.5, "mean_absolute_difference_in_changes_between_members_as_percent_of_their_mean_size": 50.9}, "ωB97M-V on a cluster against r²SCAN+rVV10": {"on_each_member's_sign": {"agree": 3, "disagree": 0}, "on_each_pair's_order": {"agree": 3, "disagree": 0}, "mean_difference": 0.383, "mean_absolute_difference_as_percent_of_the_mean_size": 56.1, "mean_absolute_difference_in_changes_between_members_as_percent_of_their_mean_size": 14.7}}}, {"quantity": "the adsorption energy, in eV", "methods_and_checks": ["Plane-wave PAW DFT on slabs in VASP 6.6.1, with no zero-point terms. A learned potential proposed the structures, r²SCAN+rVV10 converged them, and any other method is a single point on those. Where 17 saddles from the same search were set against experiments, mostly for small molecules on silicon and metals, r²SCAN+rVV10's energy from the gas was off by 0.38 eV on average (70% of their mean size), and too low in 16. Against seven measured activation energies of eliminations from silanes, halodisilanes and germanes in the gas, r²SCAN+rVV10 with zero-point terms was off by 0.18 eV on average (8%), and missed our mark on the changes between like reactions (0.28 eV off, or about 100% of their mean size). On those molecules ωB97M-V (7%) and CCSD(T) (5%) met our marks. The highest step of one atom's removal didn't predict the measured activation energies of eight whole etches of Si and SiO₂, and missed our mark. Three of those, all by halogens or their atoms, had a stage for which no path to a stable product was found, and the other five were off by 0.8 eV on average (about 80%). These checks, and any counts of repeated searches, are from calculations in our DFT code, another code. The quickest 26 of 28 steps that were searched afresh in both codes had the same sort of outcome, though in one a search found only a part of the path. Their r²SCAN+rVV10 barriers and other energies differed by a mean 0.018 eV (under 2%), and by at most 0.05 eV but for two reaction energies (0.13 and 0.28 eV), whose searches probably found different products. The other 2 weren't compared. RPBE has no dispersion term, so can put a state that dispersion binds, as it does a large adsorbed molecule, far too high. The methods' agreement is therefore also counted without it. A value “on a cluster” is a hybrid's on the slab, corrected to the named method on a cluster that is cut from it, and so isn't independent of that hybrid's."], "members": [{"member": "amorphous SiO₂ with 4.1 F per nm²; site 2; (*O)SiF₃; bond to *O (a back bond)", "note": "Its own record lists a doubt.", "r²SCAN+rVV10": -0.29, "CCSD(T) on a cluster": -0.18, "HSE06-D3(BJ)": -0.16, "rev-vdW-DF2": -0.18, "RPBE": 0.26, "ωB97M-V on a cluster": -0.19}, {"member": "α-quartz SiO₂(0001) with 9.7 F per nm²; site 1; (*O)SiF₃; bond to *O (a back bond)", "note": "Its own record lists a doubt. Its path starts after some of the surface's atoms have changed their bonds, whose barrier wasn't calculated.", "r²SCAN+rVV10": -0.3, "HSE06-D3(BJ)": -0.19, "rev-vdW-DF2": -0.21, "RPBE": 0.2, "ωB97M-V on a cluster": -0.18}, {"member": "α-quartz SiO₂(0001) with 9.7 geminal silanols per nm²; site 1; (*O)SiF₃; bond to *O (a back bond)", "note": "Its own record lists a doubt.", "r²SCAN+rVV10": -0.51, "HSE06-D3(BJ)": -0.33, "rev-vdW-DF2": -0.48, "RPBE": -0.08, "ωB97M-V on a cluster": -0.31}], "agreement": {"margin": 0.03, "all methods but CCSD(T) on a cluster and RPBE and ωB97M-V on a cluster": {"on_each_member's_sign": {"agree": 3, "disagree": 0}, "on_each_pair's_order": {"agree": 2, "disagree": 0, "too_close_to_tell": 1}}, "all methods": {"on_each_member's_sign": {"agree": 1, "disagree": 2}, "on_each_pair's_order": {"agree": 2, "disagree": 0, "too_close_to_tell": 1}}, "HSE06-D3(BJ) against r²SCAN+rVV10": {"on_each_member's_sign": {"agree": 3, "disagree": 0}, "on_each_pair's_order": {"agree": 2, "disagree": 0, "too_close_to_tell": 1}, "mean_difference": 0.14, "mean_absolute_difference_as_percent_of_the_mean_size": 38.2, "mean_absolute_difference_in_changes_between_members_as_percent_of_their_mean_size": 31.8}, "rev-vdW-DF2 against r²SCAN+rVV10": {"on_each_member's_sign": {"agree": 3, "disagree": 0}, "on_each_pair's_order": {"agree": 2, "disagree": 0, "too_close_to_tell": 1}, "mean_difference": 0.0767, "mean_absolute_difference_as_percent_of_the_mean_size": 20.9, "mean_absolute_difference_in_changes_between_members_as_percent_of_their_mean_size": 36.4}, "RPBE against r²SCAN+rVV10": {"on_each_member's_sign": {"agree": 1, "disagree": 2}, "on_each_pair's_order": {"agree": 2, "disagree": 0, "too_close_to_tell": 1}, "mean_difference": 0.493, "mean_absolute_difference_as_percent_of_the_mean_size": 134.5, "mean_absolute_difference_in_changes_between_members_as_percent_of_their_mean_size": 54.5}, "ωB97M-V on a cluster against r²SCAN+rVV10": {"on_each_member's_sign": {"agree": 3, "disagree": 0}, "on_each_pair's_order": {"agree": 2, "disagree": 0, "too_close_to_tell": 1}, "mean_difference": 0.14, "mean_absolute_difference_as_percent_of_the_mean_size": 38.2, "mean_absolute_difference_in_changes_between_members_as_percent_of_their_mean_size": 45.5}}}, {"quantity": "the reaction energy, in eV", "methods_and_checks": ["Plane-wave PAW DFT on slabs in VASP 6.6.1, with no zero-point terms. A learned potential proposed the structures, r²SCAN+rVV10 converged them, and any other method is a single point on those. Where 17 saddles from the same search were set against experiments, mostly for small molecules on silicon and metals, r²SCAN+rVV10's energy from the gas was off by 0.38 eV on average (70% of their mean size), and too low in 16. Against seven measured activation energies of eliminations from silanes, halodisilanes and germanes in the gas, r²SCAN+rVV10 with zero-point terms was off by 0.18 eV on average (8%), and missed our mark on the changes between like reactions (0.28 eV off, or about 100% of their mean size). On those molecules ωB97M-V (7%) and CCSD(T) (5%) met our marks. The highest step of one atom's removal didn't predict the measured activation energies of eight whole etches of Si and SiO₂, and missed our mark. Three of those, all by halogens or their atoms, had a stage for which no path to a stable product was found, and the other five were off by 0.8 eV on average (about 80%). These checks, and any counts of repeated searches, are from calculations in our DFT code, another code. The quickest 26 of 28 steps that were searched afresh in both codes had the same sort of outcome, though in one a search found only a part of the path. Their r²SCAN+rVV10 barriers and other energies differed by a mean 0.018 eV (under 2%), and by at most 0.05 eV but for two reaction energies (0.13 and 0.28 eV), whose searches probably found different products. The other 2 weren't compared. RPBE has no dispersion term, so can put a state that dispersion binds, as it does a large adsorbed molecule, far too high. The methods' agreement is therefore also counted without it. A value “on a cluster” is a hybrid's on the slab, corrected to the named method on a cluster that is cut from it, and so isn't independent of that hybrid's."], "members": [{"member": "amorphous SiO₂ with 4.1 F per nm²; site 2; (*O)SiF₃; bond to *O (a back bond)", "note": "Its own record lists a doubt. It's to the lowest product found. The path's own is -0.01 eV in r²SCAN+rVV10.", "r²SCAN+rVV10": -0.69, "HSE06-D3(BJ)": -0.55, "rev-vdW-DF2": -0.65, "RPBE": -0.56}, {"member": "α-quartz SiO₂(0001) with 9.7 F per nm²; site 1; (*O)SiF₃; bond to *O (a back bond)", "note": "Its own record lists a doubt. Its path starts after some of the surface's atoms have changed their bonds, whose barrier wasn't calculated. It's to the lowest product found. The path's own is +0.01 eV in r²SCAN+rVV10. r²SCAN+rVV10 chose that product, and in RPBE the record's other one is lower.", "r²SCAN+rVV10": -0.26, "rev-vdW-DF2": -0.26}, {"member": "α-quartz SiO₂(0001) with 9.7 geminal silanols per nm²; site 1; (*O)SiF₃; bond to *O (a back bond)", "note": "Its own record lists a doubt. It's to the lowest product found. The path's own is +0.26 eV in r²SCAN+rVV10.", "r²SCAN+rVV10": -0.39, "HSE06-D3(BJ)": -0.28, "rev-vdW-DF2": -0.38, "RPBE": -0.38}]}]}